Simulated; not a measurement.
{"formula": "Li2MgPb", "space_group": "Fm-3m", "property": "band gap", "method": {"name": "HSE06, without phonons or spin–orbit coupling", "program": "dft", "known_error": "In our tests HSE06 closed several narrow gaps, of up to 0.3 eV, and an optical one of 0.75 eV. A zero can also be false where the real crystal has a lower symmetry."}, "notes": ["The remaining notes are on the crystal's structure and ground state.", "A real form can lie above another if it is made at high pressure or temperature. DFT can also misrank two forms, as r²SCAN puts rutile above anatase, and hcp Co above bcc."], "structure": {"cell": {"a": 6.766}, "sites": [["Li", "8c", 0.25, 0.25, 0.25], ["Mg", "4a", 0, 0, 0], ["Pb", "4b", 0.5, 0.5, 0.5]], "relaxed_in": "r²SCAN", "starting_structure": "a measured one from the Crystallography Open Database"}, "values": {"band_gap_eV": 0.0, "band_gap_with_spin_orbit_eV": null}, "ground_state": {"method": "r²SCAN", "program": "dft", "energy_above_hull_meV_per_atom": 34, "band_gap_eV": 0.0, "band_gap_with_spin_orbit_eV": 0.0, "magnetic_order": "none"}, "notes_on_the_results": {"notes": ["HSE06 with spin–orbit coupling wasn't run, since so plain a metal would have no gap with it either.", "The remaining notes are on the crystal's structure and ground state.", "The crystal lies 34 meV per atom above another structure of this formula, one built by analogy with a form of Li₂MgSi, in space group P-43m."]}, "run_times": {"this_property": ["HSE06 single point with band energies (4 atoms, 6×6×6 k-mesh, bands at 1 k-point): 10 s on 16 vCPUs (AMD EPYC)."]}}